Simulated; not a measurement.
{"subject": "Segregation of Sn to the coincidence interface of Ru(0001) with bcc Ta(110)", "series": ["Guests at the coincidence interface of Ru(0001) with bcc Ta(110), in which the guest changes", "Sn at the interfaces of Ru (hcp), in which the other material or the faces that meet changes"], "method": "Plane-wave PAW r²SCAN, at a cutoff of 450 eV, with no spin–orbit coupling, zero-point energy or entropy. The periodic cell has 124 sites and one guest for every 0.76 nm² of the interface, 8.1 Å from its images. Its size is fixed, and its second interface, whose atoms are held, is 15.1 Å away across the Ru. The learned potential PET-MAD proposed forms at the interface from 27 starts. r²SCAN relaxed 7 of those forms, mostly the likeliest to be lowest. The perfect crystal, in a cell of 96 sites, was searched likewise. The starts had the guest both on sites and in holes, and an atom that it replaces goes to the perfect crystal. A guest beside a vacancy wasn't tried, and a large one may lie lower there. Nor was it tried on the sites of the Ta or inside that, where it may lie lower. Relaxations ran to 0.015 eV/Å, looser than the program's default, on 5 k-points with a Gaussian smearing of 0.25 eV. Each energy is a single point on 31 k-points, at a smearing of 0.15 eV, with a search for lower electronic states, extrapolated to no smearing. In those the program solves a few k-points and interpolates to the rest, which isn't its default, and the search's trials take a coarser mesh. The other cells' meshes are about as dense. The other methods are such single points on r²SCAN's lowest structures, scaled to their own volume of Ru: PBEsol (360 eV, lengths × 0.9954) and RPBE (360 eV, lengths × 1.0116). Neighbours are an element's atoms up to 1.25 times as far as its nearest. A segregation energy is a form's energy less that of the guest's lowest form in the perfect crystal, so a negative one means that the interface binds it. Whether the guest would dissolve or precipitate isn't tested.", "known_errors": "In our tests on 6 cases at interfaces, twice the area moved the lowest segregation energy by 0.04 eV on average (8% of the mean size, and at most 0.11 eV), and the change in the work of separation by 0.07 eV on average (8% of the mean size, and at most 0.18 eV). Harder searches on other potentials found a form over 0.05 eV lower, in the bulk or at the interface, in none of 20 random cases, and on the faces in 4 of 20. None of those tests had a compound wire or SiO2. ", "lab_check": "Too few measurements could be compared to pass or fail our segregation energies at interfaces. Against the only one, a loosely measured enthalpy at Al's interface with Al₂O₃, r²SCAN bound the guest too weakly, by 57% of the measured size.", "clean_interface": {"method": "r²SCAN", "surface_cells_of_wire_and_partner": [6, 5], "angle_between_their_shortest_lattice_vectors_deg": 19.5, "wire_strain_percent": 0, "partner_principal_strains_percent": [0.2, -1.8], "wire_thickness_A": 15.1, "partner_thickness_A": 9.4, "wire_atoms_in_a_full_layer": 12, "wire_atoms_added_at_the_interface": 0, "wires_outer_layers": [{"atoms": 12, "spacing_from_the_partners_first_layer_A": 2.3}], "pairs_across_the_interface": {"Ru-Ta": {"shortest_A": 2.49, "within_3.79_A": {"pairs_per_nm2": 57.9, "mean_A": 3.06}}}, "work_of_separation_J_m2": 5.22, "work_of_parting_one_layer_within_the_wire_J_m2": 4.83, "found_by": "learned potentials' searches over translations and the number of the wire's atoms, with the lowest forms relaxed in r²SCAN. The orientation and termination were chosen, and the interface was kept sharp."}, "in_the_perfect_crystal": [{"form": "in place of Ru", "r²SCAN": {"site_without_the_guest": {"neighbours": "12 Ru at a mean 2.67 Å", "Voronoi_volume_A3": 13.5}, "guest_to_neighbours_A": {"Ru": [2.72, 2.72, 2.72, 2.72, 2.72, 2.72, 2.76, 2.76, 2.76, 2.76, 2.76, 2.77]}, "guest_Voronoi_volume_A3": 14.5, "largest_move_of_the_host_A": 0.08, "guest_Bader_charge_e": 0.64}}], "at_the_interface": [{"form": "in place of Ru, 1.1 Å from the plane", "such_places_per_nm2": 2.63, "r²SCAN": {"site_without_the_guest": {"neighbours": "9 Ru at a mean 2.69 Å and 3 Ta at a mean 2.88 Å", "Voronoi_volume_A3": 14.4}, "guest_to_neighbours_A": {"Ru": [2.69, 2.7, 2.71, 2.73, 2.76, 2.76, 2.77, 2.85, 2.87], "Ta": [2.82, 2.89, 3.09]}, "guest_Voronoi_volume_A3": 15.5, "largest_move_of_the_host_A": 0.14, "guest_Bader_charge_e": 0.25, "segregation_energy_eV": -0.41}}, {"form": "in place of Ru, 1.2 Å from the plane", "such_places_per_nm2": 2.63, "r²SCAN": {"site_without_the_guest": {"neighbours": "9 Ru at a mean 2.69 Å and 3 Ta at a mean 2.88 Å", "Voronoi_volume_A3": 14.2}, "guest_to_neighbours_A": {"Ru": [2.63, 2.66, 2.7, 2.72, 2.72, 2.75, 2.86, 2.87, 2.89], "Ta": [2.76, 3.01, 3.05]}, "guest_Voronoi_volume_A3": 15.4, "largest_move_of_the_host_A": 0.18, "guest_Bader_charge_e": 0.24, "segregation_energy_eV": -0.33}}, {"form": "in place of Ru, 1.1 Å from the plane", "such_places_per_nm2": 2.63, "r²SCAN": {"site_without_the_guest": {"neighbours": "9 Ru at a mean 2.68 Å and 3 Ta at a mean 2.88 Å", "Voronoi_volume_A3": 14.3}, "guest_to_neighbours_A": {"Ru": [2.68, 2.69, 2.74, 2.74, 2.74, 2.76, 2.76, 2.84, 2.89], "Ta": [2.79, 2.91, 3.14]}, "guest_Voronoi_volume_A3": 15.5, "largest_move_of_the_host_A": 0.13, "guest_Bader_charge_e": 0.26, "segregation_energy_eV": -0.32}}, {"form": "in place of Ru, 1.1 Å from the plane (the roomiest site)", "such_places_per_nm2": 2.63, "r²SCAN": {"site_without_the_guest": {"neighbours": "1 Ta at a mean 2.49 Å and 9 Ru at a mean 2.70 Å", "Voronoi_volume_A3": 14.6}, "guest_to_neighbours_A": {"Ru": [2.66, 2.67, 2.69, 2.74, 2.76, 2.8, 2.8, 2.84, 2.87], "Ta": [2.69, 3.28]}, "guest_Voronoi_volume_A3": 15.8, "largest_move_of_the_host_A": 0.14, "guest_Bader_charge_e": 0.31, "segregation_energy_eV": -0.26}}, {"form": "in place of Ru, 1.2 Å from the plane", "such_places_per_nm2": 2.63, "r²SCAN": {"site_without_the_guest": {"neighbours": "3 Ta at a mean 2.90 Å and 9 Ru at a mean 2.69 Å", "Voronoi_volume_A3": 14.2}, "guest_to_neighbours_A": {"Ru": [2.63, 2.66, 2.7, 2.71, 2.72, 2.76, 2.86, 2.87, 2.87], "Ta": [2.75, 3.02, 3.1]}, "guest_Voronoi_volume_A3": 15.4, "largest_move_of_the_host_A": 0.21, "guest_Bader_charge_e": 0.25, "segregation_energy_eV": -0.2}}, {"form": "in place of Ru, 1.2 Å from the plane", "such_places_per_nm2": 2.63, "r²SCAN": {"site_without_the_guest": {"neighbours": "1 Ta at a mean 2.49 Å and 9 Ru at a mean 2.69 Å", "Voronoi_volume_A3": 14.5}, "guest_to_neighbours_A": {"Ru": [2.62, 2.72, 2.73, 2.73, 2.73, 2.74, 2.75, 2.85, 2.87], "Ta": [2.69, 3.25]}, "guest_Voronoi_volume_A3": 15.7, "largest_move_of_the_host_A": 0.14, "guest_Bader_charge_e": 0.32, "segregation_energy_eV": -0.19}}, {"form": "in place of Ru, 3.3 Å from the plane (the tightest site)", "such_places_per_nm2": 2.63, "r²SCAN": {"site_without_the_guest": {"neighbours": "12 Ru at a mean 2.67 Å", "Voronoi_volume_A3": 13.4}, "guest_to_neighbours_A": {"Ru": [2.7, 2.7, 2.71, 2.74, 2.74, 2.74, 2.75, 2.76, 2.77, 2.79, 2.79, 2.83]}, "guest_Voronoi_volume_A3": 14.7, "largest_move_of_the_host_A": 0.28, "guest_Bader_charge_e": 0.61, "segregation_energy_eV": -0.07}}], "lowest_form": {"segregation_energy_eV": {"r²SCAN": -0.41, "PBEsol": -0.46, "RPBE": -0.36}, "agreement": "The methods agree on the sign. In r²SCAN, PBEsol and RPBE the interface binds the guest. They span 0.10 eV, or 22% of the largest."}, "cohesion": {"method": "The cell is parted between its two materials by 13 Å of vacuum, with a dipole correction, and relaxed. The change in the work of separation is the guest's energy on the faces less that in its lowest form at the interface (Rice and Wang's measure), so a positive one strengthens it and a negative one embrittles it. This is ideal brittle parting, with no plasticity, and it matters only as far as the guest gathers there. r²SCAN relaxed 3 of the potential's forms on the faces. The two materials stay joined at the cell's second interface.", "lab_check": "This sort missed its lab check, of the sign of a guest's effect on adhesion. With the guest in the lowest form that counted on either face, r²SCAN (in some cases r²SCAN+rVV10) had the right sign in 12 of 13 cases where it lowers a measured adhesion, and in 6 of 11 where it raises one (3 of 11 before we found values on oxides' faces unsound, and stopped counting them). With the guest kept on the wire's face those were 9 of 13 and 9 of 11. Most of the measurements are loose, and a bare face can be far more reactive than a real one.", "doubts": ["Some of these results are doubtful; see the notes after them."], "with_the_guest_on_the_face_of_the_wire": {"form": "in place of Ru, 0.5 Å beyond the outermost plane of the face of Ru", "r²SCAN": {"site_without_the_guest": {"neighbours": "9 Ru at a mean 2.66 Å"}, "guest_off_that_site_A": 0.46, "guest_to_neighbours_A": {"Ru": [2.81, 2.81, 2.81, 2.82, 2.82, 2.83, 2.97, 2.98, 2.98]}, "largest_move_of_the_host_A": 0.09, "guest_Bader_charge_e": 0.32, "change_in_work_function_eV": -0.07, "segregation_energy_eV": -2.49}, "change_in_work_of_separation_eV_per_guest": {"r²SCAN": -2.08, "PBEsol": -2.09, "RPBE": -1.96}}, "with_the_guest_on_the_face_of_the_other_material": {"form": "added, 2.2 Å beyond the outermost plane of the face of Ta", "r²SCAN": {"guest_to_neighbours_A": {"Ta": [2.83, 2.83, 3.17, 3.17]}, "largest_move_of_the_host_A": 0.08, "guest_Bader_charge_e": -0.33, "change_in_work_function_eV": -0.03}}, "notes_on_the_results": {"doubts": ["The clean Ru parts more easily within itself, so this isn't where the joint would break, and its own atoms may also gain by staying on the other face."]}}, "structure": {"about": "The lowest form at the interface, relaxed in r²SCAN, in Å, from the guest outwards. The interface is normal to z.", "cell": [[-4.056, 7.026, 0.0], [-6.76, -7.026, 0.0], [-0.544, -0.341, 24.447]], "atoms": "Sn 0.00 0.00 0.00; Ru -1.33 0.72 -2.22; Ru -2.70 -0.15 0.03; Ru 1.52 2.25 -0.01; Ru 1.44 0.70 -2.21; Ru 1.32 -2.42 0.03; Ru 0.03 -1.65 -2.22; Ru -1.32 2.43 0.03; Ta 1.54 -0.04 2.36; Ru 2.85 -0.13 0.04; Ru -1.39 -2.51 0.00; Ta -0.91 -1.45 2.33; Ta -1.56 1.32 2.31; Ru 0.08 3.02 -2.15; Ta 0.86 2.80 2.32; Ru -2.66 -1.65 -2.14; Ru 2.73 -1.64 -2.14; Ru 0.05 -0.07 -4.26; Ta 2.11 -2.88 2.36; Ru -0.01 4.56 0.00; Ta -3.95 -0.03 2.30; Ru -3.99 0.68 -2.16; Ru 2.76 3.05 -2.17; Ru 4.11 0.72 -2.15; Ta -0.01 0.63 4.67; Ta 3.91 1.31 2.30; Ru -1.28 -4.00 -2.18; Ru 1.41 -3.97 -2.17; Ta -0.48 -4.20 2.30; Ru 0.14 -4.84 -0.06; Ta -3.32 -2.91 2.32; Ru -1.29 2.28 -4.28; Ru -2.65 -0.08 -4.28; Ru 1.42 2.27 -4.28; Ru -1.31 -2.43 -4.29; Ru 2.78 -0.09 -4.27; Ru 1.41 -2.41 -4.28; Ta 0.53 -2.17 4.69; Ta -2.46 -0.75 4.66; Ru 2.67 4.65 -0.01; Ru -2.62 -4.69 -0.02; Ru -5.38 -0.04 -0.01; Ta 2.97 -0.76 4.69; Ta 2.40 2.05 4.68; Ta -0.56 3.44 4.68; Ta -3.02 2.06 4.68; Ru 1.38 5.39 -2.16; Ta 0.46 5.58 2.30; Ta -1.92 -3.57 4.66; Ru 0.05 4.60 -4.25; Ru 4.12 2.26 -4.27; Ru 0.07 -4.77 -4.28; Ru -1.29 0.71 -6.41; Ru 1.42 0.71 -6.40; Ru 0.06 -1.64 -6.41; Ru 2.76 4.62 -4.26; Ta 1.89 4.84 4.68; Ru 0.06 3.05 -6.40; Ru -2.64 -1.63 -6.41; Ta 1.46 -0.08 6.99; Ru 2.77 -1.63 -6.41; Ta -0.98 -1.48 7.00; Ta -1.54 1.34 7.01; Ta 0.92 2.72 7.01; Ru -4.00 0.70 -6.41; Ru 2.77 3.05 -6.41; Ru 4.12 0.71 -6.41; Ru -1.29 -3.98 -6.41; Ru 1.42 -3.98 -6.41; Ta 1.98 -2.88 7.01; Ta -3.94 -0.08 6.98; Ta -1.36 -6.39 4.67; Ta 3.87 1.34 7.00; Ta -0.44 -4.30 7.00; Ru 1.41 6.95 -4.26; Ta -3.43 -2.88 7.00; Ru 1.41 5.39 -6.41; Ru 0.07 -0.07 -8.54; Ru -1.27 2.27 -8.56; Ta 0.37 5.55 7.01; Ru -2.64 -0.06 -8.55; Ru 1.42 2.27 -8.56; Ru -1.28 -2.41 -8.55; Ru 2.77 -0.06 -8.55; Ru 1.43 -2.42 -8.55; Ta 0.00 0.62 9.37; Ta 0.41 -2.15 9.36; Ta -2.41 -0.83 9.33; Ru 0.08 4.61 -8.55; Ru 4.13 2.27 -8.56; Ru 0.07 -4.75 -8.56; Ta 3.00 -0.83 9.33; Ta 2.36 2.03 9.38; Ta -0.63 3.36 9.36; Ta -3.05 2.03 9.38; Ru 2.78 4.61 -8.54; Ta -1.99 -3.66 9.36; Ta 1.76 4.88 9.36; Ru 0.11 -1.64 -10.64; Ru -1.29 0.70 -10.67; Ru 1.40 0.72 -10.66; Ru -2.62 -1.62 -10.65; Ru 0.07 3.07 -10.66; Ru 1.42 6.95 -8.55; Ru 2.79 -1.62 -10.65; Ru -4.00 0.72 -10.66; Ru 2.79 3.04 -10.65; Ta -1.36 -6.40 9.37; Ru -1.28 -3.96 -10.66; Ru 4.12 0.70 -10.66; Ru 1.44 -3.99 -10.65; Ru -0.51 -0.45 11.66; Ru 2.14 -0.35 11.62; Ru 0.86 1.99 11.66; Ru -1.77 1.88 11.64; Ru 1.46 5.39 -10.63; Ru 0.99 -2.82 11.69; Ru -3.27 -0.35 11.62; Ru -1.77 -2.66 11.66; Ru 3.64 1.88 11.64; Ru -0.42 4.36 11.66; Ru 2.34 4.21 11.69; Ru -0.49 -5.04 11.66; Ru 0.84 6.57 11.66"}, "run_times": ["relaxations with the learned potential PET-MAD, which propose the guest's sites, 3 runs (96 to 124 atoms): 115 to 153 s each on 16 vCPUs (AMD EPYC, Intel Xeon).", "r²SCAN relaxation, 13 runs (96 to 124 atoms): 79 to 787 s each on 8 vCPUs (AMD EPYC, AMD EPYC 9755, Intel Xeon).", "r²SCAN single point, with a search for lower electronic states, in the DFT code, 2 runs (96 atoms): 659 to 1,020 s each on 8 vCPUs (AMD EPYC).", "PBEsol stresses of the perfect crystal, for its lattice, in the DFT code (2 atoms): 13 s on 16 vCPUs (AMD EPYC).", "PBEsol single point, with a search for lower electronic states, in the DFT code, 2 runs (96 atoms): 295 to 375 s each on 8 vCPUs (AMD EPYC).", "RPBE stresses of the perfect crystal, for its lattice, in the DFT code (2 atoms): 13 s on 16 vCPUs (AMD EPYC).", "RPBE single point, with a search for lower electronic states, in the DFT code, 2 runs (96 atoms): 255 to 399 s each on 8 vCPUs (AMD EPYC).", "r²SCAN single point, with a search for lower electronic states, in the DFT code, 10 runs (124 to 125 atoms): 1,109 to 7,138 s each on 16 vCPUs (AMD EPYC, AMD EPYC 9755, Intel Xeon, Intel Xeon Platinum 8259CL).", "PBEsol single point, with a search for lower electronic states, in the DFT code, 3 runs (124 atoms): 380 to 1,475 s each on 16 vCPUs (AMD EPYC, Intel Xeon).", "RPBE single point, with a search for lower electronic states, in the DFT code, 3 runs (124 atoms): 409 to 787 s each on 16 vCPUs (AMD EPYC, Intel Xeon).", "r²SCAN relaxation, in which at least one calculation stopped for want of memory, 5 runs: 523 to 919 s each on 8 vCPUs (AMD EPYC, Intel Xeon).", "r²SCAN relaxation (124 atoms): 16 s on one H200.", "r²SCAN relaxation, 4 runs (124 to 125 atoms): 523 to 709 s each on 16 vCPUs (Intel Xeon).", "r²SCAN single point, with a search for lower electronic states, in the DFT code (124 atoms): 65 s on one H200.", "PBEsol single point, with a search for lower electronic states, in the DFT code, 2 runs (124 to 125 atoms): 33 to 39 s each on one H100.", "RPBE single point, with a search for lower electronic states, in the DFT code, 2 runs (124 to 125 atoms): 33 to 46 s each on one H100."]}